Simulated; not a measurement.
{"formula": "Ba2GeBi2", "space_group": "P2_1/c", "property": "orbital make-up of the electronic states", "method": {"name": "r²SCAN+rVV10, with Löwdin's projections of the states", "program": "our DFT code", "known_error": "In our tests on 61 crystals, our DFT code and VASP agreed within 0.05 eV on a centre and 1 point on a share nine times in ten, but another choice of orbitals often changes a share by 10 to 60% of itself, and typically moves a centre by 0.1 eV, or by 0.3 for an early metal's d and 0.7 for a metal's p."}, "notes": ["Our DFT code projects the states on free atoms' orbitals, made orthogonal by Löwdin's method, and our own script averages over energy, so counts and shares are approximate.", "A shell's centre is the mean energy of the middle 80% of its filled states, over all its element's atoms, and its marks are the means around their 10% and 90% points. Its count includes its share of the bonds, so a formally empty shell has one too.", "Energies are from the valence-band top, and states are counted down to −17 eV. A shell may have gaps between its marks, so its centre is a mean and needn't be a level. Weight in a distant band can pull a mark far out, and the centre too.", "The shares of the highest filled and the lowest empty state are means over any states that are degenerate with them. Those within 0.3 eV can differ, since a flatter band nearby can outweigh that state.", "The rest of the states lies in shells that aren't named, such as most elements' outer s, or in no orbital, as between the atoms. Most metals' empty p shells aren't projected on, so their neighbours' counts and shares take in part of that weight.", "The empty d shell of Ba is projected on for the shares, and not for the counts.", "The d shell of Ba is wide enough to take in part of the neighbours' states, so its weight in the filled states can be too high.", "These states are calculated without spin–orbit coupling, which would split Ba 5p and Bi 6p, and could mix or swap the make-up of the band edges.", "The remaining notes are on the crystal's structure and ground state.", "The ground state's two gaps alone don't show whether spin–orbit coupling has inverted the bands.", "Without spin–orbit coupling, the gap in r²SCAN+rVV10 of a compound of Pb, Bi or Po can be far wider than the real one, as it is in PbTe and Bi₂Te₃.", "With spin–orbit coupling a gap in r²SCAN+rVV10 is usually too narrow, unless the bands are inverted, so it needn't be nearer the real one than the gap without."], "values": {"filled_shells": {"Ba 5p": {"electrons_per_atom": 6.0, "centre_eV": -13.89, "lower_mark_eV": -14.1, "upper_mark_eV": -13.4}, "Ge 4s": {"electrons_per_atom": 1.5, "centre_eV": -8.63, "lower_mark_eV": -11.4, "upper_mark_eV": -5.3}, "Ge 4p": {"electrons_per_atom": 2.9, "centre_eV": null, "lower_mark_eV": null, "upper_mark_eV": -1.2}, "Bi 6s": {"electrons_per_atom": 1.8, "centre_eV": -10.44, "lower_mark_eV": -11.7, "upper_mark_eV": -7.7}, "Bi 6p": {"electrons_per_atom": 4.3, "centre_eV": -1.69, "lower_mark_eV": -4.2, "upper_mark_eV": -0.7}}, "shares_within_0.3_eV_of_the_valence_band_top_percent": {"Bi 6p": 67, "Ba 5d": 20, "Ge 4p": 7, "Ge 4s": 1, "Bi 6s": 1, "the rest": 4}, "shares_within_0.3_eV_of_the_conduction_band_bottom_percent": {"Bi 6p": 30, "Ge 4p": 29, "Ba 5d": 26, "Ge 4s": 6, "Bi 6s": 3, "the rest": 6}, "shares_of_the_highest_filled_state_percent": {"Bi 6p": 73, "Ba 5d": 17, "Ge 4p": 4, "Ge 4s": 2, "the rest": 4}, "shares_of_the_lowest_empty_state_percent": {"Bi 6p": 32, "Ge 4p": 31, "Ba 5d": 22, "Ge 4s": 5, "Bi 6s": 4, "the rest": 7}}, "structure": {"cell": {"a": 9.378, "b": 10.249, "c": 8.184, "beta": 106.06}, "sites": [["Ba", "4e", 0.0119, 0.1401, 0.255], ["Ba", "4e", 0.4886, 0.1631, 0.1141], ["Ge", "4e", 0.3706, 0.5338, 0.977], ["Bi", "4e", 0.2385, 0.0992, 0.6817], ["Bi", "4e", 0.2427, 0.6056, 0.6527]], "relaxed_in": "r²SCAN+rVV10", "starting_structure": "a guess, made by putting other elements into another crystal's structure, and relaxing or resizing it with learned potentials"}, "ground_state": {"method": "r²SCAN+rVV10", "program": "our DFT code", "energy_above_hull_meV_per_atom": 31, "magnetic_order": "none"}, "notes_on_the_results": {"notes": ["Part of Ge 4p lies far down, among the s bands, which pull its lower mark down to −9.5 eV, and can pull its centre too, which comes out at −3.16 eV, so neither is given as a value.", "The highest energy at which Ba 5p holds most of the states is −13.52 eV, and the next band begins 1.75 eV above that."]}, "run_times": {"this_property": ["Our DFT code, r²SCAN+rVV10 single point with density of states, 2 runs (20 atoms, 48 k-points, 252-point k-mesh for the density of states): 77 s to 2.0 min each on 16 vCPUs (AMD EPYC).", "Of these, the runs added for the analysis of the shells (methods run: r²SCAN+rVV10) used 31 vCPU-minutes.", "Of these, the runs added for the analysis of the band edges (methods run: r²SCAN+rVV10) used 21 vCPU-minutes.", "A calculation may also rest on runs that weren't added for it."]}}